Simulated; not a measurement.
{"film": "amorphous In–Zn oxide (In:Zn = 5:1)", "defect": "two H in an oxygen vacancy", "method": "Plane-wave PAW DFT in VASP 6.6.1, with the potentials In_d, Ga_d_GW, Zn, O and H, at 450 eV, in a periodic amorphous cell of about 72 metal atoms, made self-consistent at the one k-point (¼, ¼, ¼). Each run begins with a rough one in PBEsol, which in a charged cell gives a BRMIX warning, as it starts from neutral atoms. Every run is a single point at a structure that r²SCAN relaxed in our DFT code, in a cell that a learned potential had quenched. A defect's structure is a minimum from a search about one site. It needn't be the lowest there, nor its charge the stable one. The cell has one defect for about 100 O, and a uniform background cancels any charge. Its O are matched to the perfect film's by the least movement, which also names any vacant site, and a distance from the defect is from the nearest of that site and its H. r²SCAN and LAK are meta-GGAs, and HSE06 is a screened hybrid. A quadrupole coupling, as NMR sees it, is C_Q = eQV_zz/h, where V_zz is the largest principal value in size of the electric field gradient at the nucleus, with the atoms at rest and no spin. η is that tensor's asymmetry, from 0 to 1, and near 1 the sign of C_Q means little. Q is 2.85783 for ²H, −25.58 for ¹⁷O, 772 for ¹¹⁵In, 107 for ⁷¹Ga and 122 for ⁶⁷Zn, in mb (Pyykkö, Mol. Phys. 116, 1328, 2018), the last good to 8%. The cores are frozen, so their polarisation is left out. The atoms described are any H, any hydroxyl's O, the nearest metal to any H on metal and, where electrons are trapped, the nearby metal or pair of metals whose spheres gain most s electrons in r²SCAN. Beside an H, those must also match the metals that hold the electrons in our DFT code. If that leaves no O or no metal, the most changed one is added, which is that within 4 Å whose 1s level the defect moves most, up or down. In, Ga and Zn count as bonded to O within 2.65, 2.35 and 2.5 Å, and to H within 2.45, 2.2 and 2.25, and H to O within 1.3.", "film's_making": "The film is modelled by 7 cubic, periodic and stoichiometric cells of 174 atoms, with no surface and no hydrogen of their own. A learned potential cooled each from a melt, at 30 K/ps from 1,900 to 700 K, at no pressure. Most compositions were cooled more slowly, but those like this one then tend to crystallise. 1 more of this film's cells was dropped for beginning to crystallise. r²SCAN relaxed the cells to zero pressure, though a cube keeps a shear stress of about 1 GPa, and aged them: it put a vacancy (neutral, and +2) or a proton at each O, or a hydride beside each metal atom, relaxed, undid that and relaxed again, and kept any form that was over 0.04 eV lower with no O–O or metal–metal bond. A wider search can still find lower ones. A sputtered or ALD film isn't made so, and its structure may differ.", "known_errors": "Against PySCF's r²SCAN with all electrons in 11 small molecules, the gradients at In, Ga and Zn were on average 10 to 12% too small with the usual potentials, and 2 to 4% with semicore ones, which free the next s and p shells. With either they were about 4% too small at O, and 3% too large at H. In four cells of amorphous InGaZnO₄, semicore potentials raised In's by 10%, Ga's by 9% and Zn's by 4%. No value here is corrected for that. In five defects' cells with the usual potentials, a cutoff of 600 eV or four k-points moved an element's in r²SCAN by under 1% on average. No larger cell was tried, and no second code has repeated a film.", "lab_check": "Against seven measured couplings of Zn, Ga and O in crystalline oxides and hydroxides, r²SCAN's median miss was 20%, which misses our bar of 15%, LAK's 20% and HSE06's 18%. r²SCAN's were 20 to 26% too small at three Ga, 43% at the one Zn, and up to 17% too large at three O. With semicore potentials, which we tried afterwards, its median miss was 18%. We found none at In or H, or in a film.", "series": "Quadrupole couplings: pairs of H in oxygen vacancies in amorphous In–Zn oxide (In:Zn = 5:1)", "cell": {"name": "cell 7, site 101", "atoms_with_no_defect": "In60 Zn12 O102", "side_Å": 13.26, "film's_density_g/cm³": 6.63}, "charge": "+2", "hydrogen_is": "one H on metal and a hydroxyl", "metals_about_the_vacant_site_in_the_perfect_film": "In3", "atoms_within_4_Å_of_the_defect_or_described_below,_by_their_numbers_in_this_cell,_xyz_in_Å": "the vacant site: 0.04 -0.06 0.20; H 173: 0.00 0.00 0.00; H 174: -0.40 2.88 -2.68; O 123: 0.34 2.22 -2.56; O 136: -1.66 4.07 -2.62; In 22: 0.29 1.73 -0.47; In 37: -0.26 -1.45 -1.49; O 74: -1.55 1.96 -4.54; O 156: 1.87 -1.10 -1.07; O 119: 0.98 4.72 -3.78; In 20: 2.15 3.47 -2.63; O 92: -1.84 1.72 -0.81; In 32: 2.38 -1.12 0.99; In 42: -2.39 0.87 -2.80; In 36: -2.11 3.94 -4.72; O 115: 0.96 -1.82 2.27; O 160: -2.43 -0.91 -1.25; In 57: -0.56 5.83 -2.78; In 59: 0.19 0.78 -4.70; In 7: -3.03 0.32 0.38; O 100: -0.96 -2.98 0.02; O 80: 0.71 5.12 -0.82; O 91: 0.45 2.86 1.26; In 56: -3.07 3.53 -1.13; O 134: 2.81 0.88 1.52; O 135: -2.32 1.14 2.11; In 50: -0.97 -2.44 2.30; O 93: 2.51 1.99 -1.14; O 164: -2.82 -1.65 1.60; Zn 71: 2.73 0.25 -2.28; O 84: -0.88 -0.72 -3.40; O 171: -4.04 2.05 -2.28; O 151: 1.99 0.09 -4.05; In 41: -1.41 2.92 2.32; O 152: -1.50 6.08 -4.72", "nuclei": [{"nucleus": "²H of atom 173", "is": "an H on metal", "neighbours_(and_how_many_O_each_metal_has)": "In at 1.81 Å (4 O), In at 2.09 Å (5 O); nearest O at 2.42 and 2.65 Å", "C_Q_MHz": {"r²SCAN": 0.049, "LAK": 0.051, "HSE06": 0.05}, "η": {"r²SCAN": 0.26, "LAK": 0.25, "HSE06": 0.28}}, {"nucleus": "²H of atom 174", "is": "a hydroxyl's H", "neighbours_(and_how_many_O_each_metal_has)": "nearest O at 1.002 and 1.73 Å; its O has In at 2.14 Å (4 O), In at 2.20 Å (5 O), In at 2.58 Å (6 O)", "C_Q_MHz": {"r²SCAN": 0.188, "LAK": 0.186, "HSE06": 0.189}, "η": {"r²SCAN": 0.03, "LAK": 0.04, "HSE06": 0.03}}, {"nucleus": "¹⁷O of atom 123", "is": "a hydroxyl's O", "neighbours_(and_how_many_O_each_metal_has)": "In at 2.14 Å (4 O), In at 2.20 Å (5 O), In at 2.58 Å (6 O); H at 1.002 Å", "from_the_defect_Å": 1.0, "in_the_perfect_film": "Zn at 2.05 Å (4 O), In at 2.15 Å (5 O), In at 2.17 Å (5 O), In at 2.35 Å (6 O)", "moved_from_there_Å": 0.96, "in_the_perfect_film_in_r²SCAN": {"C_Q_MHz": 1.92, "η": 0.69}, "C_Q_MHz": {"r²SCAN": -3.74, "LAK": -4.05, "HSE06": -3.74}, "η": {"r²SCAN": 0.54, "LAK": 0.49, "HSE06": 0.55}}, {"nucleus": "¹¹⁵In of atom 22", "is": "the nearest metal to an H on metal", "neighbours": "O at 2.07, 2.14, 2.16 and 2.33 Å; H at 1.81 Å; nearest metal Zn at 3.30 Å", "from_the_defect_Å": 1.81, "in_the_perfect_film": "O at 2.10, 2.10, 2.13, 2.15 and 2.30 Å; nearest metal Zn at 3.11 Å", "moved_from_there_Å": 0.15, "in_the_perfect_film_in_r²SCAN": {"C_Q_MHz": 181, "η": 0.48}, "C_Q_MHz": {"r²SCAN": 155, "LAK": 153, "HSE06": 161}, "η": {"r²SCAN": 0.16, "LAK": 0.19, "HSE06": 0.2}}], "other_atoms_within_4_Å": {"columns": "the atom (and its neighbours), its distance from the defect in Å, C_Q in MHz in the perfect film in r²SCAN, the same here in r²SCAN, LAK and HSE06, and η here in r²SCAN", "rows": ["O 136 (In3) 1.73 5.21 3.41 3.13 3.63 0.44", "In 37 (5 O and 1 H, was 6 O) 2.09 -175 114 112 -119 0.96", "O 74 (In3) 2.37 5.26 4.46 4.25 4.71 0.67", "O 156 (In3Zn) 2.42 -2.87 3.52 3.41 3.53 0.24", "O 119 (In3) 2.54 -2.69 3.05 2.75 3.26 0.34", "In 20 (5 O) 2.62 211 253 251 265 0.44", "O 92 (In4) 2.63 2.23 1.70 1.67 1.71 0.59", "In 32 (5 O) 2.69 218 190 189 199 0.13", "In 42 (6 O) 2.84 -166 204 202 214 0.87", "In 36 (5 O) 2.86 182 -109 -108 -114 0.79", "O 115 (In3) 2.87 4.64 5.83 5.30 6.18 0.53", "O 160 (In4) 2.88 2.86 -2.29 -2.20 2.48 0.99", "In 57 (6 O) 2.96 222 193 191 202 0.55", "In 59 (6 O) 2.97 -367 -366 -364 -390 0.43", "In 7 (5 O) 3.07 -266 -216 -214 -227 0.92", "O 100 (In3Zn) 3.09 1.29 -1.42 -1.43 -1.39 0.52", "O 80 (In3Zn) 3.11 1.78 2.21 2.07 2.30 0.41", "O 91 (In3Zn) 3.13 2.79 -2.78 -2.65 -2.92 0.69", "In 56 (6 O) 3.15 162 90 90 96 0.46", "O 134 (In4) 3.21 -2.18 -2.60 2.46 -2.72 0.95", "O 135 (In3) 3.27 5.75 5.68 5.17 6.02 0.10", "In 50 (5 O) 3.33 -173 -144 -143 -151 0.54", "O 93 (In3Zn) 3.40 -3.76 -2.14 -2.04 -2.28 0.53", "O 164 (In4) 3.56 1.97 1.81 1.77 1.84 0.51", "Zn 71 (4 O) 3.57 20.9 21.1 21.5 21.6 0.20", "O 84 (In4) 3.59 3.54 3.32 3.19 3.41 0.24", "O 171 (In3) 3.75 4.77 4.84 4.39 5.16 0.46", "O 151 (InZn2) 3.92 -2.84 4.10 3.81 4.30 0.84", "In 41 (5 O) 3.94 -135 -189 -187 -200 0.50", "O 152 (In4) 3.95 -1.30 0.99 0.92 1.10 0.87"]}, "run_times": ["r²SCAN ground state, with core levels and field gradients, in VASP, 2 runs (174 to 175 atoms): 468 to 652 s each on 16 vCPUs (Intel Xeon).", "LAK ground state, with core levels and field gradients, in VASP (175 atoms): 980 s on 16 vCPUs (Intel Xeon).", "HSE06 ground state, with core levels and field gradients, in VASP (175 atoms): 2,519 s on 16 vCPUs (Intel Xeon)."]}